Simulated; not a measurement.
{"material": "HfO2 with Si on 6.25% of the cation sites, as a (001) film at +2% biaxial strain", "series": ["Fluorite oxides with 2 Si on cation sites, in a cell of 32 formula units, as a (001) film at +2% strain: the host changes", "HfO2 with 2 Si on cation sites, in a cell of 32 formula units, as a (001) film: the strain changes", "HfO2 with 2 X on cation sites, in a cell of 32 formula units, as a (001) film at +2% strain: the element X changes", "HfO2 with n Si on cation sites, in a cell of 32 formula units, as a (001) film at +2% strain: the number n changes"], "method": "Plane-wave PAW DFT in our DFT code, with static nuclei, in a neutral periodic cell of 32 formula units, Hf30Si2O64. Structures were searched with the learned potential PET-MAD, which also proposed the steps, and relaxed on r²SCAN+rVV10's forces at the k-point (¼, ¼, ¼). Values in r²SCAN, PBEsol and LDA are each relaxed again in that functional, on its own lattice, and HSE06's are single points on the r²SCAN+rVV10 structures. Energies, gaps and charges are taken on four k-points that include Γ, after a search for lower electronic states, which also tries spin in the main method, and in the others if the gap is narrow. A gap is between the last filled and the first empty level there, a defect's included. The smooth cutoff is centred at 570 eV, or 510 eV in HSE06. The film is a bulk cell with no surfaces, whose plane is held at this strain from the same composition's stress-free polar phase (positive is tensile). It can stretch and shear out of that plane. The polar phase's long axis is a, its polar and spacer layers alternate along b, and its polar axis is c. Space groups are those of the pure oxides. Each phase was tested for a plateau by relaxing its atoms further, towards 0.001 eV/Å, and then its cell if they moved, and any fall of over 0.5 meV per formula unit was kept. The cations are in one fixed quasi-random arrangement. Coordinations are Hoppe's effective ones, with their weighted bond lengths. The search for the tetragonal phase leans against forms in which Hf and Zr lose their eighth bond, and of two searches for a sevenfold phase, one that keeps it whole is preferred to one that half collapses. Each rival phase is clamped to the same plane, in the lowest of the orientations that fit it best. The polar phase has the film's named orientation, and is listed again in its own lowest one, which is the fair match for its rivals. Lattices are in the first one's axes. The orientations that are tried follow the pure phase's shape and symmetry, so with dopants or vacancies an untried one can lie lower. The other methods keep the main one's orientations, which needn't be their lowest, as the functionals differ in how far they favour a denser one. A phase that wasn't found may last in an orientation that fits less well. Two cells' levels are lined up by the mean electrostatic potential at their O atoms. There is no vibrational, surface or interface energy.", "known_errors": ["The checks against measurements give mean differences, for r²SCAN+rVV10 unless another method is named. Our marks were set beforehand. A value's is in brackets, and changes between compositions or stresses have to be within 50% of their size, with 80% going the right way.", "The polar phase's lattice constants, against measured ones of HfO2 with Ce, Y or Zr and of ZrO2: 0.6% off on 16 values (mark 1%). This met our marks.", "The HSE06 gap, against a film of Hf0.5Zr0.5O2: 6% too high on 1 value (mark 10%). This met our marks.", "The tetragonal phase's energy over the monoclinic's at 0 K, against the heats of that change in hot HfO2 and ZrO2: 28% too high on 2 values (mark 30%); the change is 98% off. This missed our marks.", "Whether the dopants with which one lab found a high remanent polarisation (Y, La, Sr, Ba, Nd, Sm and Er) favour polar over monoclinic HfO2, at 6.25%, more than those with a low one (Al, Ga, In, Mg, Co and Ni): 42 of 42 pairs go the right way. This met our marks. The order within either group wasn't tested.", "Which way HfO2's phases move with more Y, Sr, Ba, Mg or Ce, against experiment: 5 of 6 go the right way. This met our marks. The wrong one is Mg's.", "Other dopants weren't checked, nor the effects of vacancies or strain.", "VASP's r²SCAN+rVV10 differs by 6% on 23 energies (of 36 meV per formula unit on average).", "In undoped crystals, on 33 energies (of 47 meV per formula unit on average), the differences from the RPA are 6% for r²SCAN+rVV10, 33% for r²SCAN, 13% for PBEsol, 35% for LDA and 50% for HSE06.", "A doped cell's stress-free phases are searched twice, the second time harder. So a lower form may remain.", "Another quasi-random arrangement of the dopants changed 84 energies between phases by 24% on average, and 28 meV per formula unit at most."], "doubts": ["Some of these results are doubtful; see the notes after them."], "energy_over_the_monoclinic_phase_meV_per_formula_unit": {"antipolar orthorhombic (Pbca)": {"r²SCAN+rVV10": 97.4, "r²SCAN": 121.3, "PBEsol": 111.0, "LDA": 97.2, "HSE06": 123.9, "methods_agree_on_the_sign": "yes"}, "tetragonal (P4₂/nmc)": {"r²SCAN+rVV10": 42.6, "r²SCAN": 53.7, "PBEsol": 54.1, "LDA": 48.6, "HSE06": 55.0, "methods_agree_on_the_sign": "yes"}, "best-oriented polar": {"r²SCAN+rVV10": 54.5, "r²SCAN": 63.4, "PBEsol": 66.1, "LDA": 60.7, "HSE06": 70.2, "methods_agree_on_the_sign": "yes"}}, "lowest_of_these": {"r²SCAN+rVV10": "monoclinic", "r²SCAN": "monoclinic", "PBEsol": "monoclinic", "LDA": "monoclinic", "HSE06": "monoclinic"}, "phases": {"polar orthorhombic (Pca2₁)": {"search": "PET-MAD relaxed 17 starts, of which 5 kept this phase, and r²SCAN+rVV10 refined 2.", "not_found": "In r²SCAN+rVV10 it relaxed to a structure nearer to the monoclinic phase. It ended 0.19 Å rms from the pure monoclinic phase, with 0 atoms over 0.7 Å from its sites, and 26% of the way to the Pbcn phase. That end lies at +4.6 meV per formula unit from the monoclinic phase."}, "monoclinic (P2₁/c)": {"search": "PET-MAD relaxed 26 starts, of which 26 kept this phase, and r²SCAN+rVV10 refined 3.", "r²SCAN+rVV10": {"a_b_c_A": [5.376, 5.087, 5.094], "angles_deg": [90.3, 99.6, 90.0], "volume_per_cation_site_A3": 34.34, "by_element": {"Si": {"coordination": 4.4, "bond_A": 1.723, "bader_charge_e": 3.29}, "Hf": {"coordination": 6.5, "bond_A": 2.116, "bader_charge_e": 2.72}, "O": {"coordination": 3.1, "bond_A": 2.072, "bader_charge_e": -1.38}}, "mean_stress_in_the_plane_GPa": 1.7}, "r²SCAN": {"a_b_c_A": [5.404, 5.097, 5.107], "angles_deg": [90.3, 99.7, 90.0]}, "PBEsol": {"a_b_c_A": [5.37, 5.087, 5.095], "angles_deg": [90.3, 99.9, 90.0]}, "LDA": {"a_b_c_A": [5.311, 5.047, 5.05], "angles_deg": [90.2, 99.9, 90.0]}, "gap_eV": {"r²SCAN+rVV10": 4.74, "r²SCAN": 4.74, "PBEsol": 4.1, "LDA": 4.01, "HSE06": 5.9}}, "antipolar orthorhombic (Pbca)": {"search": "PET-MAD relaxed 26 starts, of which 26 kept this phase, and r²SCAN+rVV10 refined 3.", "r²SCAN+rVV10": {"a_b_c_A": [5.376, 5.087, 4.903], "volume_per_cation_site_A3": 33.52, "by_element": {"Si": {"coordination": 3.9, "bond_A": 1.68, "bader_charge_e": 3.26}, "Hf": {"coordination": 6.7, "bond_A": 2.143, "bader_charge_e": 2.73}, "O": {"coordination": 3.1, "bond_A": 2.083, "bader_charge_e": -1.38}}, "mean_stress_in_the_plane_GPa": 7.4}, "r²SCAN": {"a_b_c_A": [5.404, 5.097, 4.92]}, "PBEsol": {"a_b_c_A": [5.37, 5.087, 4.903]}, "LDA": {"a_b_c_A": [5.311, 5.047, 4.858]}, "gap_eV": {"r²SCAN+rVV10": 4.46, "r²SCAN": 4.49, "PBEsol": 3.86, "LDA": 3.8, "HSE06": 5.61}}, "tetragonal (P4₂/nmc)": {"search": "PET-MAD relaxed 25 starts, of which 23 kept this phase, and r²SCAN+rVV10 refined 2.", "r²SCAN+rVV10": {"a_b_c_A": [5.376, 5.087, 4.993], "angles_deg": [89.9, 84.2, 90.0], "volume_per_cation_site_A3": 33.96, "by_element": {"Si": {"coordination": 4.0, "bond_A": 1.673, "bader_charge_e": 3.31}, "Hf": {"coordination": 6.2, "bond_A": 2.119, "bader_charge_e": 2.73}, "O": {"coordination": 2.9, "bond_A": 2.065, "bader_charge_e": -1.38}}, "mean_stress_in_the_plane_GPa": 4.9, "rms_shift_from_the_pure_phase_A": 0.33, "share_of_Hf_and_Zr_with_eight_bonds_of_those_that_vacancies_allow": 0.07}, "r²SCAN": {"a_b_c_A": [5.404, 5.097, 5.019], "angles_deg": [89.9, 83.4, 90.0]}, "PBEsol": {"a_b_c_A": [5.37, 5.087, 5.004], "angles_deg": [89.9, 83.4, 90.0]}, "LDA": {"a_b_c_A": [5.311, 5.047, 4.951], "angles_deg": [89.9, 83.9, 90.0]}, "gap_eV": {"r²SCAN+rVV10": 4.98, "r²SCAN": 4.94, "PBEsol": 4.37, "LDA": 4.37, "HSE06": 6.18}}, "non-polar orthorhombic (Pbcn)": {"search": "PET-MAD relaxed 2 starts, of which 0 kept this phase, and r²SCAN+rVV10 refined 1.", "not_found": "In r²SCAN+rVV10 it relaxed to a structure nearer to the polar phase. It ended 0.24 Å rms from the pure polar phase, with 0 atoms over 0.7 Å from its sites, and 36% of the way to the Pbcn phase. That end lies at +54.5 meV per formula unit from the monoclinic phase."}, "best-oriented polar": {"search": "PET-MAD relaxed 18 starts, of which 18 kept this phase, and r²SCAN+rVV10 refined 2.", "r²SCAN+rVV10": {"a_b_c_A": [5.376, 5.087, 4.936], "angles_deg": [90.6, 89.8, 90.0], "volume_per_cation_site_A3": 33.75, "by_element": {"Si": {"coordination": 5.3, "bond_A": 1.798, "bader_charge_e": 3.3}, "Hf": {"coordination": 6.2, "bond_A": 2.112, "bader_charge_e": 2.73}, "O": {"coordination": 3.0, "bond_A": 2.077, "bader_charge_e": -1.38}}, "mean_stress_in_the_plane_GPa": 4.1}, "r²SCAN": {"a_b_c_A": [5.404, 5.097, 4.96], "angles_deg": [90.5, 89.8, 90.0]}, "PBEsol": {"a_b_c_A": [5.37, 5.087, 4.934], "angles_deg": [90.7, 89.8, 90.0]}, "LDA": {"a_b_c_A": [5.311, 5.047, 4.887], "angles_deg": [90.8, 89.9, 90.0]}, "gap_eV": {"r²SCAN+rVV10": 4.97, "r²SCAN": 5.05, "PBEsol": 4.38, "LDA": 4.31, "HSE06": 6.15}}}, "r²SCAN+rVV10_structure_of_the_polar_start's_end": {"cell_A": [[10.751, 0.0, 0.0], [0.0, 10.175, 0.0], [-1.603, -0.121, 10.008]], "fractional_positions": {"Si": "0.0312 0.0261 0.0237; 0.2189 0.4755 0.2533", "Hf": "0.0225 0.0258 0.5022; 0.9877 0.2708 0.2681; 0.9763 0.2677 0.7809; 0.0189 0.5256 0.0014; 0.0205 0.5260 0.5038; 0.9784 0.7780 0.2757; 0.9852 0.7832 0.7858; 0.2311 0.9761 0.2756; 0.2296 0.9757 0.7733; 0.2624 0.2309 0.0089; 0.2738 0.2339 0.4962; 0.2276 0.4759 0.7749; 0.2716 0.7236 0.0013; 0.2648 0.7185 0.4912; 0.5149 0.0208 0.0033; 0.5182 0.0179 0.5011; 0.4851 0.2716 0.2777; 0.4767 0.2701 0.7755; 0.5198 0.5181 0.9982; 0.5192 0.5119 0.5001; 0.4834 0.7687 0.2730; 0.4793 0.7689 0.7689; 0.7302 0.9835 0.2789; 0.7308 0.9898 0.7769; 0.7650 0.2301 0.9993; 0.7734 0.2315 0.5016; 0.7352 0.4809 0.2738; 0.7319 0.4837 0.7760; 0.7667 0.7330 0.0040; 0.7708 0.7327 0.5081", "O": "0.1821 0.0904 0.1092; 0.1138 0.1343 0.3651; 0.1898 0.1022 0.6129; 0.0848 0.1132 0.8866; 0.0680 0.4113 0.1679; 0.1653 0.3885 0.3905; 0.0603 0.3995 0.6641; 0.1363 0.3674 0.9119; 0.1981 0.5848 0.1191; 0.1009 0.6355 0.3652; 0.1916 0.5952 0.6118; 0.1121 0.6254 0.8695; 0.0519 0.9169 0.1579; 0.1380 0.8762 0.4076; 0.0585 0.9065 0.6652; 0.1492 0.8662 0.9119; 0.4325 0.1546 0.1126; 0.3622 0.1123 0.3632; 0.4374 0.1459 0.6151; 0.3470 0.1245 0.8687; 0.3025 0.3545 0.1866; 0.4189 0.3482 0.4368; 0.3106 0.3479 0.6662; 0.3854 0.3753 0.9183; 0.4448 0.6542 0.1069; 0.3347 0.5795 0.3536; 0.4389 0.6528 0.5978; 0.3619 0.6192 0.8600; 0.3064 0.8408 0.1675; 0.3889 0.8632 0.4125; 0.3059 0.8418 0.6632; 0.3933 0.8746 0.9115; 0.6890 0.0981 0.1108; 0.6115 0.1280 0.3631; 0.6885 0.0974 0.6044; 0.5986 0.1260 0.8663; 0.5611 0.4036 0.1663; 0.6515 0.3757 0.4108; 0.5616 0.4043 0.6726; 0.6386 0.3737 0.9140; 0.6937 0.5961 0.1073; 0.6047 0.6251 0.3624; 0.6907 0.5978 0.6100; 0.6100 0.6288 0.8626; 0.5564 0.9056 0.1698; 0.6401 0.8728 0.4144; 0.5593 0.9039 0.6670; 0.6454 0.8766 0.9146; 0.9476 0.1471 0.0904; 0.8647 0.1264 0.3587; 0.9395 0.1538 0.6108; 0.8312 0.1535 0.8403; 0.8175 0.3470 0.1644; 0.9031 0.3771 0.4084; 0.8127 0.3558 0.6619; 0.8879 0.3894 0.9138; 0.9436 0.6609 0.1095; 0.8568 0.6270 0.3655; 0.9441 0.6599 0.6139; 0.8612 0.6385 0.8646; 0.8053 0.8474 0.1702; 0.8882 0.8824 0.4171; 0.8112 0.8489 0.6793; 0.9153 0.9222 0.9235"}}, "notes_on_the_results": {"doubts": ["The cell that is listed as tetragonal is so only on average. It has distorted with the cell's own period, and only 7% of the Hf and Zr that could have eight bonds keep them. An undistorted tetragonal phase would lie higher."]}, "run_times": ["one phase's search with PET-MAD, and its r²SCAN+rVV10 relaxations in our DFT code, 5 runs (96 atoms): 229 to 544 s each on 4 vCPUs (AMD EPYC).", "one phase's search with PET-MAD, and its r²SCAN+rVV10 relaxations in our DFT code, 5 runs (96 atoms): 185 to 500 s each on 8 vCPUs (AMD EPYC).", "tighter r²SCAN+rVV10 relaxations of the phases in our DFT code, 5 runs (96 atoms): 58 to 135 s each on 8 vCPUs (AMD EPYC, Intel Xeon).", "one phase's r²SCAN+rVV10 relaxations in our DFT code as a clamped film, with starts and steps from PET-MAD, 6 runs (96 atoms): 296 to 1,090 s each on 8 vCPUs (AMD EPYC, Intel Xeon).", "r²SCAN+rVV10 single points in our DFT code, with a search for lower electronic states and Bader charges (96 atoms): 3,458 s on 8 vCPUs (Intel Xeon).", "the phases, bands and saddle relaxed again in r²SCAN, in our DFT code, with steps from PET-MAD (96 atoms): 622 s on 8 vCPUs (AMD EPYC).", "tighter r²SCAN relaxations of the phases in our DFT code (96 atoms): 676 s on 8 vCPUs (Intel Xeon).", "r²SCAN single points in our DFT code, with a search for lower electronic states (96 atoms): 889 s on 8 vCPUs (Intel Xeon).", "the phases, bands and saddle relaxed again in PBEsol, in our DFT code, with steps from PET-MAD (96 atoms): 384 s on 8 vCPUs (Intel Xeon).", "tighter PBEsol relaxations of the phases in our DFT code (96 atoms): 324 s on 8 vCPUs (Intel Xeon).", "PBEsol single points in our DFT code, with a search for lower electronic states (96 atoms): 183 s on 8 vCPUs (AMD EPYC 9755).", "the phases, bands and saddle relaxed again in LDA, in our DFT code, with steps from PET-MAD (96 atoms): 429 s on 8 vCPUs (Intel Xeon).", "tighter LDA relaxations of the phases in our DFT code (96 atoms): 217 s on 8 vCPUs (AMD EPYC).", "LDA single points in our DFT code, with a search for lower electronic states (96 atoms): 107 s on 8 vCPUs (Intel Xeon).", "HSE06 single points in our DFT code, with a search for lower electronic states (96 atoms): 1,553 s on 16 vCPUs (Intel Xeon)."]}